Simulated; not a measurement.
{"title": "Ligand exchange on a hydrogen-ended face, on Si(100)-(2×1), with one H on each dimer atom: Ge(OEt)₄ binds at Si–H and loses OEt as EtOH", "sort": "ligand exchange on a hydrogen-ended face", "process": "Steps of this sort occur in a precursor's half-cycle of atomic layer deposition. These molecules and this surface are one of many combinations that were calculated for comparison, and need not be a working process.", "equation": "Si–H* + Ge(OEt)₄ → Si–Ge(OEt)₃* + EtOH", "notation": "A star marks what is bound to the surface. OEt is ethoxo.", "surface": "Si(100)-(2×1), with one H on each dimer atom", "molecules": ["Ge(OEt)₄, tetraethoxygermane", "EtOH, ethanol"], "series": [{"series": "on several surfaces: Ge(OEt)₄ binds at X–H and loses OEt as EtOH", "what_changes": "the surface", "here": "Si(100)-(2×1), with one H on each dimer atom"}, {"series": "on Si(100)-(2×1), with one H on each dimer atom: M(OEt)₄ binds at Si–H and loses OEt as EtOH", "what_changes": "the central atom M", "here": "Ge"}, {"series": "on Si(100)-(2×1), with one H on each dimer atom: GeL₄ binds at Si–H and loses L as HL", "what_changes": "the ligand L", "here": "OEt"}], "method": {"slab": "The slab was cut from the bulk crystal, with 7 atomic layers and an H-capped back. The lowest 2 layers and their H are held. The cell has r²SCAN+rVV10's own lattice constants. This is the flat monohydride, whereas a wafer that was last cleaned in HF is rougher and richer in H. For this record DFT relaxed all but the 32 held atoms of the slab's 80 (Si₅₆H₂₄), in a periodic cell of 10.87 by 10.87 Å at 90° (1.18 nm²) that is 30 Å high. Any DFT that went into making the slab beforehand, as for its lattice constants, was done in our DFT code, another plane-wave PAW code.", "dft": "Plane-wave PAW DFT in VASP 6.6.1, with a cutoff of 500 eV, a 2×2 mesh of k-points shifted from Γ by 0.5 and 0.5 of a step, Gaussian smearing of 0.01 eV and a dipole correction. Each gas is one molecule in a box, at the same cutoff. The PAW datasets are VASP's C_GW_new, Ge_d, H_GW, O_GW_new and Si, whose projectors are applied in real space on slabs. Structures were converged on r²SCAN+rVV10's own forces, to 0.03 eV/Å unless a doubt says otherwise, by our optimiser, in which a learned potential only chooses the next point. Each energy is then a single point from a fresh start, with its total moment held at a whole number. Where a closed shell on a slab had orbitals that polarise easily, or a narrow gap, a start with opposed moments was tried too, and a triplet if that won, if the gap was narrow or, in r²SCAN+rVV10, if one atom had filled and empty levels close together. A molecule with a small gap was tried at other total moments. Other methods began from r²SCAN+rVV10's moments, and on a slab kept an open shell's total. The lowest state is given, and that search can miss a lower one. The values in HSE06-D3(BJ), rev-vdW-DF2 and RPBE are such single points on r²SCAN+rVV10's structures, and not those methods' own minima or saddles. RPBE has no dispersion term, so can put a state that dispersion binds, as it does a large adsorbed molecule, far too high. Short launches in RPBE start each run, seed its spins, and print the charges of r²SCAN+rVV10's orbitals, which they then hold still. Their energies and forces, of which VASP can warn, aren't used.", "search": "Paths were searched with the potential PET-MAD (PET-MAD-S 1.6, learned from r²SCAN without spin), with D3(BJ) added. From 2 choices of reacting atoms it relaxed 224 poses with the bonds half made, tried to climb from 44 of them to saddles, and drove the bonds from 20 other starts, and found 10 paths, repeats included. A second learned potential made 184 further searches for saddles and relaxed 200 poses of the adsorbed gas. The path that is given began as the second potential's proposal. 6 of the lowest paths were then tried in DFT. The record gives one that runs downhill from the gas if there is one, and otherwise the lowest, preferring those without side reactions. Each saddle has a negative curvature in DFT, and was followed down on both sides. A lower path, or another reaction altogether, may exist. Any barrier between the gas and the path's start wasn't searched for in DFT.", "clusters": "A value “on a cluster” is the slab's in HSE06-D3(BJ), plus the named method's less HSE06-D3(BJ)'s on C8H30GeO4Si4, which is cut from each structure around the reacting atoms, with H on its 8 cut bonds. A gas is its own cluster. Those runs are PySCF's, all-electron and scalar-relativistic (X2C), with density fitting and no counterpoise correction. The functionals are in x2c-TZVPPall with added diffuse functions, and the VV10 and rVV10 terms are evaluated on densities that were converged without them. Whatever the cluster leaves out, such as most of a molecule's binding by dispersion, stays the hybrid's. As a test of the cut, the change from r²SCAN+rVV10 to HSE06-D3(BJ) in the barrier differs by 0.02 eV between cluster and slab, or 1% of that value. In six other cases, ωB97M-V's values on a cluster lay a mean 0.07 eV (6%) from its values on the whole slab in our DFT code, mostly binding more, and 0.19 eV (25%) for one adsorption.", "zero_point_terms": "They are harmonic, from the vibrations of 14 atoms at and around the reacting bonds, with all the others held. Each is for r²SCAN+rVV10's own states, and needn't suit a method whose value is between others. None is given for a value whose free molecule isn't wholly among those atoms. DFT's are from central differences of 0.03 Å, which soften the turning of an X–H, so that a free H₂'s or HF's reads up to about 200i cm⁻¹. "}, "known_errors": ["This sort of step hasn't been checked against measurements. Where 17 of our saddles' energies from the gas were set against experiments, mostly for small molecules on silicon and metals, r²SCAN+rVV10 was off by 0.38 eV on average (70% of their mean size), and too low in 16. On the same structures the error was 0.30 eV (55%) in rev-vdW-DF2, 0.28 eV (51%) in RPBE. These checks, and any counts of repeated searches, are from calculations in our DFT code, another code. On our DFT code's structures for 81 cases, VASP's barriers and energies differed from that code's by a mean 0.016 eV in r²SCAN+rVV10 (1.4% of their mean size), by 0.009 eV or less in HSE06-D3(BJ) and RPBE (under 1%), and by 0.031 eV in rev-vdW-DF2 (3%). In the 38 quickest of 64 cases that were repeated whole, r²SCAN+rVV10's values differed by a median 0.013 eV (1%). But three of those searches ended with another path or site, and had values up to fourfold, or 1.5 eV, apart.", "In 97 random steps of this kind, searched with one potential, a second search with twice the tries found a path more than 0.1 eV lower, or one with no barrier, in 16, where barriers averaged 0.9 eV. Three slower ones hadn't ended, and neither search can find a mechanism that wasn't among its routes.", "In our DFT code, a finer k-mesh moved barriers and reaction energies by under 0.01 eV on average (under 1%), and by 0.17 eV at most.", "Energies are electronic ones, extrapolated to no smearing, with no zero-point, thermal or entropy terms and no spin–orbit coupling. They hold for this slab and coverage, and the slab's size wasn't varied for this case."], "doubts": ["Some of these results are doubtful; see the notes after them."], "reacting_bonds": {"site_and_mechanism": "at a SiH bonded to three Si, with that group's own hydrogen", "bonds_to_form": ["H79–O84", "Ge81–Si55"], "bonds_to_break": ["Si55–H79", "Ge81–O84"]}, "outcome": "One saddle was found on the path.", "values": [{"quantity": "barrier", "definition": "The energy of the saddle less that of the adsorbed complex. The path itself starts 0.05 eV above the latter, and no barrier between those two was calculated.", "eV": {"r²SCAN+rVV10": 1.45, "HSE06-D3(BJ)": 1.42, "rev-vdW-DF2": 1.33, "RPBE": 1.59, "ωB97M-V on a cluster": 1.66}, "agreement": "The slab's 3 methods with dispersion span 0.12 eV, or 8% of r²SCAN+rVV10's value.", "zero_point_term_to_add_eV": {"r²SCAN+rVV10": -0.01}}, {"quantity": "saddle's energy from the gas", "definition": "The energy of the saddle less that of the reactants apart. It's negative where the saddle lies below the gas's level.", "eV": {"r²SCAN+rVV10": 0.85, "HSE06-D3(BJ)": 0.72, "rev-vdW-DF2": 0.73, "RPBE": 2.05, "ωB97M-V on a cluster": 0.98}, "agreement": "The slab's 3 methods with dispersion agree on the sign, and span 0.13 eV, or 15% of r²SCAN+rVV10's value. RPBE, without dispersion, has the same sign as r²SCAN+rVV10."}, {"quantity": "reverse barrier", "definition": "The energy of the saddle less that of the path's end.", "eV": {"r²SCAN+rVV10": 1.86, "HSE06-D3(BJ)": 1.91, "rev-vdW-DF2": 1.8, "RPBE": 1.56, "ωB97M-V on a cluster": 2.02}, "agreement": "The slab's 3 methods with dispersion span 0.11 eV, or 6% of r²SCAN+rVV10's value.", "zero_point_term_to_add_eV": {"r²SCAN+rVV10": -0.12}}, {"quantity": "largest rise", "definition": "Each method's own largest rise from one state to a later one, between the reactants and the products, among the states that it calculated. In r²SCAN+rVV10 it's from the adsorbed complex to the saddle.", "eV": {"r²SCAN+rVV10": 1.45, "HSE06-D3(BJ)": 1.42, "rev-vdW-DF2": 1.33, "RPBE": 2.05, "ωB97M-V on a cluster": 1.66}, "agreement": "The slab's 3 methods with dispersion span 0.12 eV, or 8% of r²SCAN+rVV10's value.", "zero_point_term_to_add_eV": {"r²SCAN+rVV10": -0.01}}, {"quantity": "adsorption energy", "definition": "The energy of the adsorbed complex less that of the reactants apart. It's negative where the gas binds, before it reacts. Only places near the reacting sites were searched.", "eV": {"r²SCAN+rVV10": -0.6, "HSE06-D3(BJ)": -0.7, "rev-vdW-DF2": -0.6, "RPBE": 0.46, "ωB97M-V on a cluster": -0.68}, "agreement": "The slab's 3 methods with dispersion agree on the sign, and span 0.10 eV, or 17% of r²SCAN+rVV10's value. RPBE, without dispersion, has the opposite sign to r²SCAN+rVV10."}, {"quantity": "reaction energy", "definition": "The energy of the products apart less that of the reactants apart. It's negative where the step releases energy. The surface after was relaxed from this path's end, and may not be in its lowest form.", "eV": {"r²SCAN+rVV10": -0.38, "HSE06-D3(BJ)": -0.63, "rev-vdW-DF2": -0.49, "RPBE": 0.13, "ωB97M-V on a cluster": -0.45}, "agreement": "The slab's 3 methods with dispersion agree on the sign, and span 0.25 eV, or 66% of r²SCAN+rVV10's value. RPBE, without dispersion, has the opposite sign to r²SCAN+rVV10."}, {"quantity": "reaction energy to the lowest product found", "definition": "The same equation's energy, to the lowest product of a separate search over sites and conformers, which a learned potential proposed and DFT relaxed. No path to that product was calculated. This case's series take this value. Its route or site, before it relaxed: at a SiH bonded to three Si, with that group's own hydrogen. In it Si55 is bonded to Si47, Si42, Ge81 and Si54; Ge81 is bonded to O100, O108, O92 and Si55.", "eV": {"r²SCAN+rVV10": -0.51, "HSE06-D3(BJ)": -0.77, "rev-vdW-DF2": -0.64, "RPBE": 0.11}, "agreement": "The slab's 3 methods with dispersion agree on the sign, and span 0.26 eV, or 51% of r²SCAN+rVV10's value. RPBE, without dispersion, has the opposite sign to r²SCAN+rVV10."}, {"quantity": "reaction energy before anything leaves", "definition": "The energy of the path's end less that of the reactants apart.", "eV": {"r²SCAN+rVV10": -1.01, "HSE06-D3(BJ)": -1.19, "rev-vdW-DF2": -1.07, "RPBE": 0.49, "ωB97M-V on a cluster": -1.04}, "agreement": "The slab's 3 methods with dispersion agree on the sign, and span 0.18 eV, or 18% of r²SCAN+rVV10's value. RPBE, without dispersion, has the opposite sign to r²SCAN+rVV10."}, {"quantity": "desorption energy of what leaves", "definition": "The energy of the products apart less that of the path's end. It includes the surface's relaxation afterwards, and no barrier to it was searched for.", "eV": {"r²SCAN+rVV10": 0.63, "HSE06-D3(BJ)": 0.56, "rev-vdW-DF2": 0.58, "RPBE": -0.36, "ωB97M-V on a cluster": 0.59}, "agreement": "The slab's 3 methods with dispersion agree on the sign, and span 0.07 eV, or 11% of r²SCAN+rVV10's value. RPBE, without dispersion, has the opposite sign to r²SCAN+rVV10."}], "rate_constants": {"about": "log₁₀ of rates in s⁻¹ over one saddle at one site, by harmonic transition-state theory. Each takes its method's energies, and r²SCAN+rVV10's quantum vibrations of the atoms that the zero-point terms cover, with those under 50 cm⁻¹ raised to that. The spread is that of the methods with dispersion. It isn't the whole error, since tunnelling, other paths, anharmonic motion and the other atoms' entropy are left out. None is given where a barrier is too low for the theory, or from a molecule that the method binds by under 3kT. They haven't been checked against measurements, and aren't rates of growth or etching.", "tables": [{"of": "From the adsorbed complex over the saddle. The molecule can desorb instead, so this doesn't rank gases by how readily they react.", "rates": [{"celsius": 100, "log10_per_second": {"r²SCAN+rVV10": -6.6, "HSE06-D3(BJ)": -6.2, "rev-vdW-DF2": -5.1, "RPBE": null, "ωB97M-V on a cluster": -9.6}, "spread_in_decades": 4.5}, {"celsius": 200, "log10_per_second": {"r²SCAN+rVV10": -2.5, "HSE06-D3(BJ)": -2.2, "rev-vdW-DF2": -1.3, "RPBE": null, "ωB97M-V on a cluster": -4.8}, "spread_in_decades": 3.5}, {"celsius": 300, "log10_per_second": {"r²SCAN+rVV10": 0.2, "HSE06-D3(BJ)": 0.4, "rev-vdW-DF2": 1.2, "RPBE": null, "ωB97M-V on a cluster": -1.7}, "spread_in_decades": 2.9}, {"celsius": 400, "log10_per_second": {"r²SCAN+rVV10": 2.1, "HSE06-D3(BJ)": 2.3, "rev-vdW-DF2": 2.9, "RPBE": null, "ωB97M-V on a cluster": 0.4}, "spread_in_decades": 2.5}]}, {"of": "Backwards from the path's end over the saddle. The molecule can desorb instead, so this doesn't rank gases by how readily they react.", "rates": [{"celsius": 100, "log10_per_second": {"r²SCAN+rVV10": -10.9, "HSE06-D3(BJ)": -11.6, "rev-vdW-DF2": -10.1, "RPBE": null, "ωB97M-V on a cluster": -13.2}, "spread_in_decades": 3.1}, {"celsius": 200, "log10_per_second": {"r²SCAN+rVV10": -5.9, "HSE06-D3(BJ)": -6.5, "rev-vdW-DF2": -5.3, "RPBE": null, "ωB97M-V on a cluster": -7.7}, "spread_in_decades": 2.4}, {"celsius": 300, "log10_per_second": {"r²SCAN+rVV10": -2.7, "HSE06-D3(BJ)": -3.1, "rev-vdW-DF2": -2.1, "RPBE": null, "ωB97M-V on a cluster": -4.1}, "spread_in_decades": 2.0}, {"celsius": 400, "log10_per_second": {"r²SCAN+rVV10": -0.4, "HSE06-D3(BJ)": -0.8, "rev-vdW-DF2": 0.1, "RPBE": null, "ωB97M-V on a cluster": -1.6}, "spread_in_decades": 1.7}]}]}, "notes": ["HSE06-D3(BJ)'s exact exchange is on VASP's coarser grid (PRECFOCK = Fast). "], "states": {"about": "All of these are r²SCAN+rVV10's, unless a key names another method. An atom's number is its place in the cell, and a bonded neighbour is any atom within about 1.3 times the sum of the covalent radii, which at a saddle can be a mere contact. Energies count from the surface before the step, with any arriving gas far away. An imaginary wavenumber is from DFT's curvature along a direction that the optimiser's model gave, so its size is roughly a lower limit. Stiff vibrations are the harmonic ones above 1300 cm⁻¹, of the atoms around the reacting bonds alone. A slab's gap and edges are those of the whole thin slab at its k-points, surface states and underside included, so they aren't the material's own. Those points omit Γ, so they can overstate even the slab's gap, and serve only to compare states. Where a molecule has no bound empty level, its LUMO is a state of its box. The dipole is the whole cell's, and is positive where its positive end is on top. Bader's charges are left out where their basins were doubtful, and on a slab with covalent bonds between like atoms, where their signs can mislead. Hirshfeld's are on another scale, and are usually several times smaller. ", "in_order": [{"state": "the surface before the step", "is": "a minimum", "lengths_Å": {"Si55–H79": 1.49}, "stiff_vibrations_per_cm": [2153, 2159], "bonded_neighbours_Å": {"Si55": "H79 1.49, Si47 2.35, Si42 2.35, Si54 2.41", "H79": "Si55 1.49"}, "hirshfeld_charges_e": {"Si55": 0.07, "H79": -0.07}, "gap_eV": {"r²SCAN+rVV10": 1.69, "HSE06-D3(BJ)": 2.12}, "band_edges_from_the_vacuum_eV": {"r²SCAN+rVV10": {"highest_filled": -5.26, "lowest_empty": -3.56}, "HSE06-D3(BJ)": {"highest_filled": -5.5, "lowest_empty": -3.38}}, "dipole_e_Å": 0.04}, {"state": "the arriving gas", "is": "a molecule of GeC₈H₂₀O₄", "lengths_Å": {"Ge81–O84": 1.76}, "stiff_vibrations_per_cm": [1379, 1497, 3015, 3060], "bonded_neighbours_Å": {"Ge81": "O100 1.76, O92 1.76, O108 1.76, O84 1.76", "O84": "C83 1.43, Ge81 1.76"}, "hirshfeld_charges_e": {"Ge81": 0.62, "O84": -0.24}, "homo_lumo_gap_eV": {"r²SCAN+rVV10": 6.22, "HSE06-D3(BJ)": 7.09}}, {"state": "the adsorbed complex", "is": "a minimum off the path, the lowest that was found with the gas whole, which may lie at another site", "energy_eV": -0.6, "lengths_Å": {"Ge81–O84": 1.76, "H88–Si56": 3.1, "Ge81–H79": 3.16}, "stiff_vibrations_per_cm": [1368, 1481, 2164, 2209, 2972, 3048], "bonded_neighbours_Å": {"Si56": "H80 1.49, Si48 2.36, Si47 2.36, Si51 2.41", "H79": "Si55 1.49", "Ge81": "O100 1.76, O92 1.76, O84 1.76, O108 1.76", "O84": "C83 1.43, Ge81 1.76", "H88": "C83 1.10"}, "hirshfeld_charges_e": {"Si56": 0.08, "H79": -0.06, "Ge81": 0.62, "O84": -0.24, "H88": 0.01}, "gap_eV": {"r²SCAN+rVV10": 1.69, "HSE06-D3(BJ)": 2.12}, "dipole_e_Å": 0.11}, {"state": "the path's start", "is": "a minimum", "energy_eV": -0.55, "lengths_Å": {"H79–O84": 2.43, "Ge81–Si55": 4.34, "Si55–H79": 1.49, "Ge81–O84": 1.76}}, {"state": "the saddle", "is": "a saddle", "energy_eV": 0.85, "lengths_Å": {"H79–O84": 1.08, "Ge81–Si55": 3.29, "Si55–H79": 2.04, "Ge81–O84": 1.92}, "angles_deg": {"Si55–H79–O84": 160, "Ge81–O84–H79": 91, "H79–Si55–Ge81": 42, "O84–Ge81–Si55": 66}, "stiff_vibrations_per_cm": [1389, 1480, 1929, 2150, 3044, 3100], "bonded_neighbours_Å": {"Si55": "Si47 2.37, Si42 2.38, Si54 2.42", "H79": "O84 1.08", "Ge81": "O100 1.75, O108 1.76, O92 1.77, O84 1.92", "O84": "H79 1.08, C83 1.48, Ge81 1.92"}, "hirshfeld_charges_e": {"Si55": -0.06, "H79": 0.06, "Ge81": 0.6, "O84": -0.12}, "gap_eV": {"r²SCAN+rVV10": 1.69, "HSE06-D3(BJ)": 2.11}, "dipole_e_Å": 0.75}, {"state": "the path's end", "is": "a minimum", "energy_eV": -1.01, "lengths_Å": {"H79–O84": 0.98, "Ge81–Si55": 2.38, "Si55–H79": 3.73, "Ge81–O84": 3.36}, "stiff_vibrations_per_cm": [1347, 1439, 1495, 2160, 3004, 3037, 3483], "bonded_neighbours_Å": {"Si55": "Si47 2.36, Si42 2.36, Si54 2.40, Ge81 2.38", "H79": "O84 0.98", "Ge81": "O108 1.78, O100 1.78, O92 1.79, Si55 2.38", "O84": "H79 0.98, C83 1.43"}, "hirshfeld_charges_e": {"Si55": 0.03, "H79": 0.1, "Ge81": 0.46, "O84": -0.21}, "gap_eV": {"r²SCAN+rVV10": 1.69, "HSE06-D3(BJ)": 2.12}, "dipole_e_Å": 0.29}, {"state": "the surface after the step", "is": "a minimum", "lengths_Å": {"Ge81–Si55": 2.38}, "stiff_vibrations_per_cm": [2168], "bonded_neighbours_Å": {"Si55": "Si47 2.35, Si42 2.36, Si54 2.41, Ge81 2.38", "Ge81": "O92 1.78, O108 1.78, O100 1.79, Si55 2.38"}, "hirshfeld_charges_e": {"Si55": 0.02, "Ge81": 0.45}, "gap_eV": {"r²SCAN+rVV10": 1.7, "HSE06-D3(BJ)": 2.13}, "band_edges_from_the_vacuum_eV": {"r²SCAN+rVV10": {"highest_filled": -5.1, "lowest_empty": -3.4}, "HSE06-D3(BJ)": {"highest_filled": -5.39, "lowest_empty": -3.27}}, "dipole_e_Å": 0.15}, {"state": "the leaving gas", "is": "a molecule of C₂H₆O", "lengths_Å": {"H79–O84": 0.96}, "stiff_vibrations_per_cm": [1428, 1511, 2965, 2997, 3808], "bonded_neighbours_Å": {"H79": "O84 0.96", "O84": "H79 0.96, C83 1.43"}, "hirshfeld_charges_e": {"H79": 0.16, "O84": -0.23}, "homo_lumo_gap_eV": {"r²SCAN+rVV10": 6.29, "HSE06-D3(BJ)": 6.94}}]}, "structures": {"about": "Positions in Å of the reacting groups and the atoms that hold them, with the vacuum along +z. The slab is periodic in its plane, so two bonded atoms may be printed a cell apart. The minima and saddles are r²SCAN+rVV10's.", "the path's start": "Si42 6.87 9.43 13.73; Si47 9.59 12.15 13.71; Si54 10.36 8.67 14.94; Si55 8.66 10.37 14.93; H79 8.27 10.78 16.31; Ge81 7.94 10.01 19.19; C82 4.81 11.85 18.75; C83 5.81 11.13 17.88; O84 7.14 11.35 18.38; H85 4.80 11.43 19.76; H86 5.05 12.91 18.82; H87 3.80 11.75 18.33; H88 5.59 10.06 17.82; H89 5.79 11.52 16.86; C90 6.46 10.25 22.93; C91 7.33 10.66 21.77; O92 7.25 9.64 20.77; H93 6.51 10.99 23.73; H94 6.78 9.28 23.34; H95 5.42 10.15 22.61; H96 7.00 11.62 21.36; H97 8.38 10.77 22.09; C98 11.65 11.66 19.07; C99 10.33 11.23 18.48; O100 9.60 10.51 19.48; H101 12.25 10.78 19.35; H102 11.50 12.27 19.96; H103 12.21 12.24 18.33; H104 9.75 12.10 18.15; H105 10.49 10.59 17.60; C106 9.19 6.78 18.95; C107 7.77 7.29 18.83; O108 7.72 8.58 18.20; H109 9.66 6.72 17.96; H110 9.20 5.78 19.39; H111 9.79 7.44 19.58; H112 7.17 6.63 18.20; H113 7.29 7.33 19.82", "the saddle": "Si42 6.92 9.46 13.76; Si47 9.57 12.11 13.75; Si54 10.32 8.68 14.94; Si55 8.63 10.41 15.11; H79 7.43 11.22 16.54; Ge81 8.17 10.17 18.35; C82 4.77 11.69 18.56; C83 5.51 10.99 17.45; O84 6.94 11.37 17.49; H85 5.11 11.34 19.54; H86 4.91 12.77 18.49; H87 3.71 11.47 18.46; H88 5.44 9.90 17.53; H89 5.16 11.29 16.47; C90 6.86 10.82 22.15; C91 7.58 11.17 20.87; O92 7.37 10.11 19.93; H93 6.99 11.60 22.89; H94 7.24 9.88 22.55; H95 5.78 10.70 21.97; H96 7.20 12.12 20.46; H97 8.65 11.31 21.05; C98 11.69 9.70 18.66; C99 10.91 10.84 18.04; O100 9.66 11.02 18.71; H101 11.15 8.75 18.55; H102 11.87 9.88 19.72; H103 12.66 9.59 18.15; H104 11.44 11.79 18.15; H105 10.75 10.68 16.97; C106 8.82 7.01 19.43; C107 7.61 7.49 18.67; O108 7.96 8.54 17.74; H109 9.60 6.67 18.74; H110 8.55 6.17 20.09; H111 9.23 7.81 20.06; H112 7.20 6.69 18.04; H113 6.83 7.84 19.35", "the path's end": "Si42 6.86 9.43 13.78; Si47 9.60 12.16 13.71; Si54 10.39 8.62 14.90; Si55 8.71 10.34 14.92; H79 5.72 11.45 16.85; Ge81 8.38 10.86 17.22; C82 4.11 11.08 18.72; C83 4.55 10.11 17.64; O84 5.09 10.79 16.50; H85 4.96 11.66 19.08; H86 3.36 11.78 18.33; H87 3.68 10.54 19.57; H88 5.29 9.40 18.04; H89 3.70 9.53 17.27; C90 7.68 13.55 19.53; C91 7.65 13.45 18.02; O92 7.19 12.16 17.60; H93 7.99 14.56 19.83; H94 8.40 12.83 19.94; H95 6.69 13.35 19.95; H96 6.94 14.18 17.60; H97 8.63 13.67 17.60; C98 11.24 9.67 18.95; C99 11.05 10.85 18.01; O100 9.77 11.46 18.16; H101 10.50 8.89 18.73; H102 11.12 9.99 19.99; H103 12.24 9.25 18.82; H104 11.79 11.63 18.22; H105 11.21 10.53 16.97; C106 7.21 7.98 19.84; C107 7.57 9.38 19.42; O108 7.77 9.38 18.00; H109 6.31 7.64 19.33; H110 7.03 7.94 20.92; H111 8.02 7.28 19.60; H112 6.77 10.09 19.68; H113 8.49 9.72 19.93"}, "notes_on_the_results": {"doubts": ["In the saddle the molecule comes within 2.7 Å of its periodic image, so the values are those of a crowded layer."]}, "run_times": ["search for the step's paths with the learned potential PET-MAD and D3(BJ) (113 atoms): 6,263 s on 16 vCPUs (AMD EPYC).", "first guesses at the step's saddles with the learned potential PET-MAD and D3(BJ) (113 atoms): 658 s on 16 vCPUs (AMD EPYC).", "searches for saddles and their ends with a learned potential, and not DFT, 3 runs (113 atoms): 41 to 205 s each on one shared H100.", "relaxations with a learned potential, and not DFT, 2 runs (104 to 113 atoms): 23 to 33 s each on one shared H100.", "checks of the proposed structures with the learned potential PET-MAD and D3(BJ), 2 runs (113 atoms): 42 to 123 s each on 8 vCPUs (AMD EPYC, Intel Xeon).", "search for the lowest product with the learned potential PET-MAD and D3(BJ) (113 atoms): 385 s on 16 vCPUs (Intel Xeon).", "single points of a molecule or a capped cluster in HSE06-D3(BJ), ωB97M-V, r²SCAN+rVV10, in a triple-zeta basis, in PySCF, 2 runs (9 to 14 atoms): 25 to 59 s each on 8 vCPUs (AMD EPYC).", "single points of a molecule or a capped cluster in HSE06-D3(BJ), ωB97M-V, r²SCAN+rVV10, in a triple-zeta basis, in PySCF, 5 runs (33 to 47 atoms): 312 to 871 s each on 16 vCPUs (AMD EPYC)."]}